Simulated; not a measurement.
{"formula": "Pr3CBr5", "space_group": "P-1", "property": "band gap", "method": {"name": "HSE06, without phonons or spin–orbit coupling", "program": "our DFT code", "known_error": "In our tests on six semiconductors with 4f electrons in the core, HSE06's gap was narrower than the measured one, mostly an edge of absorption, by 0.35 eV on average and by up to 0.6."}, "notes": ["Real 4f levels can lie within the gap, and absorb light below it.", "Coordinates of k are in the reciprocal axes of the conventional cell.", "The remaining notes are on the crystal's structure and ground state.", "Pr is calculated as trivalent, with its 4f electrons held in the core, so their moment and levels are left out. Its PAW file is pslibrary's, regenerated with an added f projector that was set by agreement with VASP."], "caution": "The crystal's structure or ground state is in some doubt; see the notes after the results.", "structure": {"cell": {"a": 7.6, "b": 9.065, "c": 9.129, "alpha": 108.37, "beta": 97.8, "gamma": 106.31}, "sites": [["Pr", "2i", 0.0243, 0.2129, 0.4151], ["Pr", "2i", 0.1121, 0.5416, 0.2637], ["Pr", "2i", 0.4003, 0.6598, 0.7061], ["C", "2i", 0.0932, 0.5347, 0.5464], ["Br", "2i", 0.0963, 0.8746, 0.3184], ["Br", "2i", 0.1668, 0.2202, 0.1296], ["Br", "2i", 0.2639, 0.5858, 0.9709], ["Br", "2i", 0.3623, 0.9829, 0.7865], ["Br", "2i", 0.4534, 0.3156, 0.5879]], "relaxed_in": "r²SCAN+rVV10", "starting_structure": "a calculated one from the Materials Project"}, "values": {"band_gap_eV": 0.87, "gap_type": "indirect", "valence_top_at": "zone-boundary point k = (0.5, −0.5, 0)", "conduction_bottom_at": "zone-boundary point k = (0.5, 0, 0)", "least_direct_gap_eV": 0.93, "least_direct_gap_at": "zone-boundary point k = (0.5, −0.5, 0)"}, "ground_state": {"method": "r²SCAN+rVV10", "program": "our DFT code", "energy_above_hull_meV_per_atom": 0, "band_gap_eV": 0.56, "magnetic_order_without_4f_moments": "none"}, "notes_on_the_results": {"notes": ["The remaining notes are on the crystal's structure and ground state.", "Learned potentials relaxed some other structures of this formula and put them higher, and DFT didn't calculate them, so one may still be lower."]}, "run_times": {"this_property": ["Our DFT code, HSE06 single point with band energies (18 atoms, 3×3×3 k-mesh, bands at 8 k-points): 4.7 min on 32 vCPUs (AMD EPYC)."]}}